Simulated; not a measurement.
{"material": "amorphous SiO₂/largely crystalline HfO₂ with an oxide layer of 50% Ga and 50% Nb", "family": "dipole layers between amorphous silica and largely crystalline hafnia", "design": {"dopant": "Ga", "codopant": "Nb", "share": 50}, "added_cations_1e14_per_cm2": {"Ga": 3.63, "Nb": 3.63}, "method": "Learned potentials made this structure. NEP89 quenched the two films, and PET-MAD relaxed them, and then, with every mass set to 25 u, melted the middle of the stack at 5000 K, held it at 3200 K for 4.5 ps, cooled it to 1400 K in 9 ps and then to 100 K, and relaxed it. r²SCAN at 500 eV (PAW, Γ point, dipole correction) then relaxed it for up to 12 steps, towards 0.12 eV/Å. Atoms tagged 0 stayed where the potentials put them, and those tagged 2 moved as one body. The undoped stacks' and crystalline oxides' values were calculated beforehand in the DFT code, with the same PAW files. A threshold shift is the vacuum step of a blank, which is the same stack with a layer of HfO₂, less this stack's.", "check_against_measurements": "This method missed its check: for six elements, differences between mean shifts were 0.32 V off, where 0.25 was allowed and predicting no change gives 0.44. That supports a large change's direction, and not its size. The other quantities are unchecked. No measured shift was compared for Ga. No measured shift was compared for Nb.", "limits": "There is no silicon channel, gate metal or fixed charge, and the layer was put at the interface by hand. The potentials have no explicit long-range electrostatics. PET-MAD's energies favour large dipoles more than r²SCAN's do, so it probably exaggerates differences between layers. The slab's free faces can set its gap. The melt's height is fixed by an assumed volume for each oxide, which the added thickness mostly repeats.", "note": "This is one small glass. Its step scatters from glass to glass by 0.6 to 1.2 V, depending on the layer, so only the mean of many is a prediction. A state's shares are as the DFT code divides it among the atoms, and another division would give other shares.", "zero_of_the_shifts": "The blank only adds HfO₂ to HfO₂, which should shift nothing, yet its vacuum step lies 0.26 ± 0.05 V from that of the stack with no layer, for an unknown cause. So the zero of these shifts is unsure by about that much, and those from the blank were mostly more negative than the measured ones. This layer's mean shift is negative from the blank and positive from the stack with no layer, so the calculation doesn't show which way it moves a threshold.", "threshold_shift_of_all_cells_V": {"mean": -0.053, "standard_error": 0.07, "cells": 127, "mean_from_the_stack_with_no_layer": 0.209}, "r2SCAN": {"vacuum_step_hafnia_less_silica_eV": -1.421, "slab_gap_eV": 3.989, "highest_filled_state_shares": {"O": 0.95, "Si": 0.0, "Hf": 0.05, "Nb": 0.0, "Ga": 0.0}, "lowest_empty_state_shares": {"O": 0.35, "Si": 0.01, "Hf": 0.05, "Nb": 0.56, "Ga": 0.04}, "threshold_shift_V": -0.04, "largest_force_left_eV_per_angstrom": 0.095, "dopants": {"Ga": {"effective_coordination_number": 4.16, "oxygen_bond_angstrom": 1.86, "share_of_its_oxygens_on_Si": 0.19, "share_of_its_oxygens_on_Hf": 0.56}, "Nb": {"effective_coordination_number": 4.34, "oxygen_bond_angstrom": 1.882, "share_of_its_oxygens_on_Si": 0.17, "share_of_its_oxygens_on_Hf": 0.61}}, "Si_O_Si_bridges": 44, "oxygens_on_one_Si": 8, "O_O_bonds": 0}, "structure_from_the_learned_potentials": {"cell_angstrom": [10.5, 10.5, 29.0], "elements": "O Si O O O O O O O O O O O Si Si Si O O Si Si O O O O Si Si O Si Si O Si O Si O O O O Si O Si Si O O O Si O O O O O Si O O O O O O O Si O Si O Si O O Si Si Si Si O O O Hf O O Hf Hf O O O O O O O O O O O O Hf O O O Hf O Hf O O O O O O Hf O Hf O O Hf Hf Hf O O Hf O O O Hf Hf O O O O Hf O Hf Hf O Hf O Hf O Hf O O Hf Hf O O O Hf O O O Hf O O O O O Nb Ga Ga Ga O Ga O O O O Nb Nb O O O Nb O O O", "tags": "011001110001000011001101111100011001001110000010100101100001111000110011111211222221112122211112112122211122112122221122112121221122211222111212111111111111111111111111", "positions_angstrom": [[9.02, 7.674, 6.024], [9.861, 7.663, 11.355], [2.91, 7.42, 10.836], [6.569, 7.898, 8.633], [5.704, 0.952, 7.675], [5.224, 8.307, 14.298], [6.535, 6.683, 12.718], [2.789, 1.339, 9.98], [7.184, 9.766, 6.086], [5.627, 4.313, 5.457], [6.888, 3.154, 7.342], [1.261, 3.028, 10.918], [9.786, 10.264, 5.983], [10.114, 6.482, 6.362], [3.222, 9.884, 6.304], [6.782, 3.162, 5.714], [9.67, 6.578, 12.587], [2.414, 7.337, 13.47], [4.653, 4.762, 6.723], [9.652, 3.538, 5.998], [5.656, 5.975, 10.319], [0.411, 7.207, 10.196], [3.261, 10.345, 7.856], [5.587, 2.784, 9.754], [5.599, 5.671, 11.883], [1.818, 7.828, 9.682], [1.772, 9.441, 9.638], [9.881, 5.339, 13.657], [9.175, 4.836, 8.62], [6.327, 1.685, 5.223], [5.993, 0.391, 6.151], [7.204, 10.138, 10.052], [6.674, 8.149, 13.484], [0.166, 2.249, 5.856], [3.303, 5.57, 6.299], [10.005, 4.055, 12.644], [5.41, 5.811, 7.689], [2.508, 6.942, 6.716], [6.697, 9.401, 12.468], [5.335, 2.621, 11.353], [7.767, 8.796, 9.347], [2.224, 7.022, 8.308], [3.272, 8.268, 6.223], [9.987, 6.098, 7.954], [8.67, 9.215, 6.514], [1.891, 0.118, 5.682], [8.459, 7.886, 10.52], [4.352, 3.371, 7.56], [6.182, 1.352, 11.794], [10.084, 5.055, 5.551], [0.534, 0.724, 6.386], [9.887, 4.546, 10.052], [1.067, 7.062, 6.004], [1.528, 0.961, 12.442], [5.837, 4.018, 12.204], [8.748, 9.251, 8.136], [8.274, 3.358, 5.142], [9.363, 3.619, 7.581], [5.638, 2.512, 8.148], [3.785, 2.53, 11.895], [7.27, 0.156, 11.601], [4.09, 5.747, 12.445], [0.385, 4.3, 11.302], [4.597, 10.316, 5.583], [0.81, 0.624, 8.015], [6.348, 6.304, 8.889], [2.316, 1.932, 11.426], [2.67, 6.459, 12.106], [2.168, 0.381, 8.905], [7.698, 5.417, 8.884], [5.432, 8.845, 18.255], [1.532, 5.382, 11.763], [0.239, 7.973, 18.229], [8.682, 9.172, 18.026], [7.221, 8.979, 20.203], [1.945, 0.839, 23.425], [1.95, 10.358, 19.717], [0.157, 8.982, 20.108], [3.694, 7.238, 23.857], [3.694, 10.045, 23.798], [7.193, 10.047, 23.805], [7.196, 1.988, 23.856], [3.694, 4.796, 23.803], [6.892, 0.964, 19.458], [7.284, 3.64, 20.23], [5.881, 4.891, 15.249], [8.934, 4.842, 21.849], [3.673, 8.862, 20.207], [8.943, 7.563, 22.042], [8.943, 0.841, 23.428], [5.443, 10.09, 21.844], [2.074, 9.061, 18.211], [3.684, 6.124, 19.974], [5.413, 10.161, 19.754], [10.453, 0.227, 16.764], [1.944, 6.09, 23.43], [0.16, 0.928, 19.672], [2.664, 4.054, 17.805], [8.933, 10.091, 21.844], [0.083, 3.644, 17.3], [7.192, 4.798, 23.811], [5.443, 4.842, 21.848], [5.445, 0.84, 23.429], [3.205, 4.093, 14.747], [5.455, 5.035, 19.73], [7.12, 6.206, 20.06], [3.694, 1.986, 23.855], [0.195, 3.426, 22.33], [1.652, 4.088, 15.894], [2.045, 4.893, 19.643], [1.942, 4.838, 21.847], [0.194, 4.089, 20.111], [3.696, 8.676, 22.327], [1.945, 2.311, 22.038], [5.444, 7.563, 22.044], [1.942, 10.086, 21.842], [3.666, 7.58, 18.521], [8.856, 5.006, 19.741], [0.192, 10.045, 23.795], [0.195, 7.238, 23.855], [10.407, 7.998, 16.294], [1.334, 2.146, 15.702], [0.195, 8.675, 22.326], [2.003, 1.431, 18.243], [7.194, 3.431, 22.332], [8.806, 10.446, 19.64], [7.196, 7.239, 23.858], [3.695, 3.427, 22.329], [1.628, 6.53, 18.566], [9.037, 9.281, 15.721], [0.196, 1.986, 23.854], [8.943, 6.092, 23.433], [5.447, 2.313, 22.044], [9.283, 6.736, 18.9], [7.148, 7.586, 18.561], [5.445, 6.091, 23.433], [8.944, 2.315, 22.041], [0.193, 4.796, 23.801], [5.416, 6.387, 18.218], [3.793, 2.42, 18.46], [5.517, 3.489, 18.381], [1.944, 7.56, 22.04], [3.637, 3.596, 20.192], [7.194, 8.68, 22.33], [3.819, 0.909, 19.848], [4.835, 1.117, 17.24], [5.375, 2.028, 14.354], [0.606, 5.314, 14.708], [3.373, 7.347, 16.413], [6.122, 1.309, 15.894], [4.85, 3.773, 14.225], [7.238, 2.676, 18.537], [1.182, 0.396, 15.278], [10.487, 8.976, 11.947], [10.336, 0.148, 12.512], [7.997, 8.208, 14.374], [7.173, 2.702, 16.44], [7.257, 10.385, 15.778], [8.854, 1.702, 18.37], [3.415, 8.196, 14.829], [0.17, 1.861, 17.758], [8.041, 4.444, 17.937], [8.586, 5.065, 14.63], [10.199, 10.336, 14.341], [7.486, 5.052, 16.138], [7.56, 6.798, 16.673], [8.706, 0.744, 11.988], [2.672, 9.862, 15.081]]}, "structure_after_r2SCAN": {"cell_angstrom": [10.5, 10.5, 29.0], "elements": "O Si O O O O O O O O O O O Si Si Si O O Si Si O O O O Si Si O Si Si O Si O Si O O O O Si O Si Si O O O Si O O O O O Si O O O O O O O Si O Si O Si O O Si Si Si Si O O O Hf O O Hf Hf O O O O O O O O O O O O Hf O O O Hf O Hf O O O O O O Hf O Hf O O Hf Hf Hf O O Hf O O O Hf Hf O O O O Hf O Hf Hf O Hf O Hf O Hf O O Hf Hf O O O Hf O O O Hf O O O O O Nb Ga Ga Ga O Ga O O O O Nb Nb O O O Nb O O O", "tags": "011001110001000011001101111100011001001110000010100101100001111000110011111211222221112122211112112122211122112122221122112121221122211222111212111111111111111111111111", "positions_angstrom": [[9.02, 7.674, 6.024], [9.832, 7.756, 11.321], [2.916, 7.406, 10.815], [6.569, 7.898, 8.633], [5.704, 0.952, 7.675], [5.107, 8.522, 14.203], [6.413, 6.832, 12.665], [2.769, 1.404, 9.927], [7.184, 9.766, 6.086], [5.627, 4.313, 5.457], [6.888, 3.154, 7.342], [1.271, 3.126, 10.918], [9.786, 10.264, 5.983], [10.114, 6.482, 6.362], [3.222, 9.884, 6.304], [6.782, 3.162, 5.714], [9.505, 6.627, 12.462], [2.391, 7.42, 13.421], [4.653, 4.762, 6.723], [9.652, 3.538, 5.998], [5.591, 6.034, 10.288], [0.383, 7.282, 10.167], [3.261, 10.345, 7.856], [5.6, 2.815, 9.734], [5.568, 5.743, 11.848], [1.82, 7.842, 9.673], [1.799, 9.458, 9.662], [9.691, 5.458, 13.584], [9.175, 4.836, 8.62], [6.327, 1.685, 5.223], [5.993, 0.391, 6.151], [7.089, 10.221, 9.93], [6.549, 8.311, 13.394], [0.166, 2.249, 5.856], [3.303, 5.57, 6.299], [9.948, 4.123, 12.654], [5.41, 5.811, 7.689], [2.508, 6.942, 6.716], [6.6, 9.506, 12.327], [5.355, 2.715, 11.335], [7.715, 8.863, 9.315], [2.224, 7.022, 8.308], [3.272, 8.268, 6.223], [9.987, 6.098, 7.954], [8.67, 9.215, 6.514], [1.891, 0.118, 5.682], [8.438, 8.048, 10.52], [4.352, 3.371, 7.56], [6.221, 1.467, 11.791], [10.084, 5.055, 5.551], [0.534, 0.724, 6.386], [9.864, 4.567, 10.058], [1.067, 7.062, 6.004], [1.523, 1.015, 12.35], [5.871, 4.12, 12.114], [8.748, 9.251, 8.136], [8.274, 3.358, 5.142], [9.363, 3.619, 7.581], [5.638, 2.512, 8.148], [3.785, 2.63, 11.823], [7.233, 0.234, 11.475], [4.042, 5.701, 12.442], [0.348, 4.355, 11.322], [4.597, 10.316, 5.583], [0.81, 0.624, 8.015], [6.348, 6.304, 8.889], [2.32, 2.01, 11.371], [2.637, 6.49, 12.106], [2.168, 0.381, 8.905], [7.698, 5.417, 8.884], [5.212, 9.162, 18.085], [1.456, 5.466, 11.792], [0.028, 8.301, 18.048], [8.433, 9.472, 17.814], [7.006, 9.312, 20.018], [1.719, 1.208, 23.25], [1.734, 10.704, 19.544], [-0.09, 9.355, 19.91], [3.468, 7.607, 23.682], [3.468, 10.414, 23.623], [6.967, 10.416, 23.63], [6.97, 2.357, 23.681], [3.468, 5.165, 23.628], [6.687, 1.307, 19.33], [7.07, 3.98, 20.065], [5.614, 5.156, 15.066], [8.708, 5.211, 21.674], [3.46, 9.218, 20.04], [8.717, 7.932, 21.867], [8.718, 1.21, 23.253], [5.217, 10.459, 21.669], [1.872, 9.386, 18.059], [3.457, 6.456, 19.821], [5.206, 10.495, 19.574], [10.333, 0.394, 16.694], [1.719, 6.459, 23.255], [-0.076, 1.298, 19.502], [2.472, 4.375, 17.644], [8.707, 10.46, 21.668], [-0.129, 3.94, 17.237], [6.966, 5.167, 23.636], [5.217, 5.211, 21.673], [5.22, 1.21, 23.254], [2.9, 4.257, 14.612], [5.233, 5.361, 19.558], [6.902, 6.53, 19.875], [3.468, 2.355, 23.68], [-0.031, 3.796, 22.155], [1.406, 4.349, 15.81], [1.824, 5.222, 19.474], [1.716, 5.207, 21.672], [-0.023, 4.443, 19.971], [3.47, 9.045, 22.152], [1.719, 2.68, 21.863], [5.218, 7.932, 21.869], [1.716, 10.456, 21.667], [3.45, 7.906, 18.386], [8.648, 5.344, 19.567], [-0.034, 10.414, 23.62], [-0.031, 7.607, 23.68], [10.195, 8.239, 16.131], [1.004, 2.402, 15.622], [-0.031, 9.044, 22.15], [1.804, 1.754, 18.102], [6.968, 3.8, 22.157], [8.591, 10.748, 19.448], [6.97, 7.608, 23.683], [3.469, 3.796, 22.154], [1.399, 6.852, 18.404], [8.856, 9.562, 15.579], [-0.03, 2.356, 23.679], [8.717, 6.461, 23.258], [5.221, 2.682, 21.868], [9.068, 7.07, 18.733], [6.925, 7.888, 18.372], [5.219, 6.46, 23.258], [8.718, 2.684, 21.866], [-0.033, 5.165, 23.626], [5.181, 6.703, 18.061], [3.596, 2.736, 18.301], [5.318, 3.807, 18.215], [1.718, 7.93, 21.865], [3.423, 3.933, 20.016], [6.968, 9.049, 22.154], [3.618, 1.248, 19.688], [4.667, 1.431, 17.096], [5.102, 2.315, 14.215], [0.358, 5.589, 14.676], [3.197, 7.629, 16.289], [5.925, 1.613, 15.712], [4.55, 4.059, 14.063], [7.04, 2.99, 18.388], [1.021, 0.623, 15.209], [10.531, 8.982, 12.025], [10.327, 0.207, 12.403], [7.861, 8.397, 14.289], [6.935, 3.047, 16.238], [7.099, 10.726, 15.532], [8.602, 1.927, 18.09], [3.292, 8.456, 14.709], [-0.05, 2.135, 17.592], [7.85, 4.711, 17.78], [8.344, 5.185, 14.477], [10.051, 10.602, 14.231], [7.225, 5.266, 15.973], [7.313, 7.008, 16.519], [8.721, 0.738, 11.762], [2.519, 10.118, 14.931]]}, "run_times": ["melt and quench of 2 cells with the learned potential PET-MAD, 64 runs (168 atoms): 3,096 to 5,842 s each on 4 vCPUs (AMD EPYC, Intel Xeon).", "r²SCAN relaxation, 127 runs (168 atoms): 116 to 860 s each on 16 vCPUs (AMD EPYC, Intel Xeon).", "HSE06 single point, 4 runs (168 atoms): 423 to 811 s each on 16 vCPUs (AMD EPYC, Intel Xeon)."]}